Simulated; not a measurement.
{"formula": "YAlIrO6", "space_group": "P-31c", "property": "Bader charges", "method": {"name": "r²SCAN, with Bader's analysis of the density", "program": "our DFT code", "known_error": "In our tests on over 100 crystals, our DFT code's and VASP's mean charges of an element differed by 0.01 e in the median, and by about 0.3 e at most, in perchlorates, where our DFT code's match a calculation with all the electrons."}, "notes": ["A Bader charge is not an oxidation state: in a salt it's usually smaller, and in an alloy it also counts how the atoms share the space.", "Our own script averages the atoms' charges, and gives any maximum of the density on a bond between two like atoms of a non-metal or metalloid to those atoms.", "The values leave out spin–orbit coupling.", "The remaining notes are on the crystal's structure and ground state.", "The magnetic orders were compared without spin–orbit coupling, which is strong on Ir, and can change which is lowest.", "r²SCAN can choose the wrong magnetic order, or give one to a crystal that really has none."], "caution": "The crystal's structure or ground state is in some doubt; see the notes after the results.", "values": {"mean_charges_e": {"Y": 2.35, "Al": 2.59, "Ir": 2.3, "O": -1.2}, "mean_basin_volumes_Å3": {"Y": 12.8, "Al": 3.1, "Ir": 10.5, "O": 13.2}}, "structure": {"cell": {"a": 5.009, "c": 9.732}, "sites": [["Y", "2b", 0, 0, 0], ["Al", "2c", "1/3", "2/3", 0.25], ["Ir", "2d", "2/3", "1/3", 0.25], ["O", "12i", 0.0043, 0.3643, 0.143]], "relaxed_in": "r²SCAN", "starting_structure": "a calculated one from the Alexandria database"}, "ground_state": {"method": "r²SCAN", "program": "our DFT code", "energy_above_hull_meV_per_atom": 18, "magnetic_order": "antiferromagnetic", "kind_of_order_is_decided_in_this_method": false}, "notes_on_the_results": {"notes": ["The remaining notes are on the crystal's structure and ground state.", "The magnetic order is undecided, since the states that were compared may fill their orbitals differently.", "Without a U, the gap in r²SCAN of a compound with moments on an open d shell can be several times too narrow."]}, "run_times": {"this_property": ["Our DFT code, r²SCAN single point with Bader charges (36 atoms, 90 k-points, spin-polarised): 32 s on 16 vCPUs (AMD EPYC)."]}}